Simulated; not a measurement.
{"formula": "Hf3Co2Rh", "space_group": "P4/mmm", "property": "optical response and colour of a metal", "method": {"name": "r²SCAN", "program": "dft", "known_error": "In our tests on 21 metals, its reflectance near 633 nm missed the measured one by 4 percentage points in the median, but by 19 to 28 in copper, TiN and AuAl₂, and in an earlier test by 38 in VN."}, "notes": ["The spectrum is that of independent particles, without local fields or spin–orbit coupling. The free electrons' damping isn't calculated, but taken as 0.1 eV. The transitions between bands are smeared by 0.1 eV, and their lifetimes, which would smooth peaks and dips, are left out.", "A reflectance is a flat surface's at normal incidence, and the colour is that of its mirror reflection in daylight. They and ε are means over polarisations. The film is free-standing and has that mean ε, and the sunlight is AM1.5G. The sphere is far smaller than the wavelength, and a value for a range is a mean over photon energy. The dip is the lowest clear local minimum from 390 to 750 nm, and its place is only rough.", "These are the figures of the magnetic order that is given, and can change much with that order. The plasma energy and colour can be far off if the moments are false.", "The lowest plasmon is taken as the first energy at which ε₁ rises through zero with an ε₂ under 2, or under 5 if that zero is sharp. The strongest peak of energy loss can lie far higher. Over 8 eV ε₁ often grazes zero, so the plasmon can be many eV wide, and another zero could have counted. Its energy hasn't been tested against measurement.", "The remaining notes are on the crystal's structure and ground state.", "r²SCAN puts the magnetic metals Cr, Fe and Co too low in energy beside many of their compounds, so one that has been made can seem unstable, most of all where that element is among its competing phases.", "r²SCAN can give a metal moments that are too large, or that the real one lacks, and can choose the wrong order."], "values": {"unscreened_plasma_energy_of_free_electrons_eV": 4.38, "least_unscreened_plasma_energy_over_polarisations_eV": 3.0, "polarisation_of_plasmon_and_onset": "across c", "lowest_plasmon_eV": 15.71, "interband_onset_eV": null, "reflectance_percent": {"450 nm": 43, "550 nm": 42, "633 nm": 42, "650 nm": 42}, "permittivity_at_633_nm": {"ε1": 5.5, "ε2": 13}, "dip_in_reflectance": {"wavelength_nm": 600, "reflectance_percent": 41}, "interband_ε2": {"0.5 eV": 55, "0.75 eV": 33, "1 eV": 24, "1.25 eV": 16, "1.5 eV": 13, "2 eV": 13, "3 eV": 16, "5 eV": 13}, "colour_CIELAB": {"L*": 71, "a*": 0, "b*": -2, "C*": 2}, "sunlight_absorbed_by_an_opaque_piece_percent": 48, "daylight_through_a_10_nm_film_percent": 31, "width_of_hyperbolic_range_eV": 0.0, "absorption_of_a_small_sphere_in_water_um2_per_um3": {"400 to 700 nm": 12, "700 to 1350 nm": 8.4}, "mean_interband_ε2_from_800_to_2500_nm": 26}, "structure": {"cell": {"a": 3.209, "c": 9.545}, "sites": [["Hf", "1a", 0, 0, 0], ["Hf", "2g", 0, 0, 0.3278], ["Co", "2h", 0.5, 0.5, 0.167], ["Rh", "1d", 0.5, 0.5, 0.5]], "relaxed_in": "r²SCAN", "starting_structure": "a calculated one from the Alexandria database"}, "ground_state": {"method": "r²SCAN", "program": "dft", "energy_above_hull_meV_per_atom": 18, "magnetic_order": "ferromagnetic"}, "notes_on_the_results": {"notes": ["The free electrons' plasma energy is 4.38 eV (4.9 across c and 3.0 along c). The plasmon is given for light polarised across c, where the crystal conducts best. That polarisation's ε₁ first rises through zero at 1.58 eV, but with an ε₂ of 11 that is too damped to count as a plasmon. The lowest zero that is sharp, or has little loss, is the plasmon at 15.71 eV.", "Up to 8 eV, the mean ε₂ of the transitions between bands has a local peak of 17 at 3.1 eV. For light polarised across c, the ε₂ of the transitions between bands is already over 1 at 0.3 eV, the lowest energy that is looked at, so no onset is given. A clear window, in which it stays under 1 just above the plasmon, is looked for only where the plasmon lies under 5 eV.", "At 633 nm, depending on the polarisation, it reflects 39% across c and 46% along c, a contrast of 7 points.", "The absorption of a small sphere of it in water has no strong, clear peak between 0.5 and 5 eV, but rises to 41 μm² per μm³ by 5 eV. The sphere's plasmon needs ε₁ near −3.5 and a small ε₂.", "From 1.37 eV to 1.57 eV, ε₁ is negative for one polarisation and positive for another, and that is the widest of several such stretches. But to count as hyperbolic it has to be larger in size than ε₂ in both, and no such range is 0.05 eV wide. Within that stretch it comes nearest at 1.48 eV, where ε is −2.5 + 11i across c and 3.7 + 17i along c."]}, "run_times": {"this_property": ["r²SCAN single point with independent-particle optics (6 atoms, 1,024 k-points, 129 bands, k·p interpolation between the k-points, spin-polarised): 3.2 min on 4 vCPUs (AMD EPYC)."]}}